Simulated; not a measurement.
{"title": "Dissociative adsorption, on bare W(110): InMe₃ dissociates at its bond to Me", "sort": "dissociative adsorption", "process": "Steps of this sort occur in chemical vapour and atomic layer deposition. These molecules and this surface are one of many combinations that were calculated for comparison, and need not be a working process.", "equation": "InMe₃ → InMe₂* + Me*", "notation": "A star marks what is bound to the surface. Me is methyl.", "surface": "bare W(110)", "molecules": ["InMe₃, trimethylindium (TMIn)"], "series": [{"series": "on several surfaces: InMe₃ dissociates at its bond to Me", "what_changes": "the surface", "here": "bare W(110)"}, {"series": "on bare W(110): MMe₃ dissociates at its bond to Me", "what_changes": "the central atom M", "here": "In"}], "method": {"slab": "The slab was cut from the bulk crystal, with 4 atomic layers. The lowest 2 are held at the bulk's places. The cell has r²SCAN+rVV10's own lattice constants. For this record DFT relaxed all but the 32 held atoms of the slab's 64 (W₆₄), in a periodic cell of 10.95 by 10.95 Å at 109° (1.13 nm²) that is 25 Å high.", "dft": "Plane-wave PAW DFT in our DFT code, with a cutoff of 510 eV (around which the plane waves fade out), a 3×3 mesh of k-points centred on Γ, Gaussian smearing of 0.2 eV and a dipole correction. Each gas is one molecule in a box, at the same cutoff. Structures were converged on r²SCAN+rVV10's own forces, to 0.03 eV/Å unless a doubt says otherwise, by our optimiser, in which a learned potential only chooses the next point. Each energy is then a single point with a search for lower electronic states, magnetic ones included. The values in rev-vdW-DF2 and RPBE are such single points on r²SCAN+rVV10's structures, and not those methods' own minima or saddles. RPBE has no dispersion term, so can put a state that dispersion binds, as it does a large adsorbed molecule, far too high.", "search": "Paths were searched with the potential PET-MAD (PET-MAD-S 1.6, learned from r²SCAN without spin), with D3(BJ) added. From 6 choices of reacting atoms it relaxed 160 poses with the bonds half made, tried to climb from 29 of them to saddles, and drove the bonds from 20 other starts, and found 8 paths, repeats included. The choices were of these sorts: over one W atom; with the molecule's In brought to a W atom bonded to ten W, and its C to a W atom bonded to ten W. A second learned potential made 87 further searches for saddles and relaxed 200 poses of the adsorbed gas. One of the lowest paths was then tried in DFT. A lower path, or another reaction altogether, may exist. Any barrier between the gas and the path's start wasn't searched for in DFT.", "zero_point_terms": "They are harmonic, from the vibrations of 15 atoms at and around the reacting bonds, with all the others held. Each is for r²SCAN+rVV10's own states, and needn't suit a method whose value is between others."}, "known_errors": ["This sort of step missed our check against measurements. Against 10 barriers from the gas to the dissociation of H₂, CH₄ and NH₃ on elemental metals, derived from experiments, r²SCAN+rVV10 was off by 0.34 eV on average (55% of their mean size), and too low in 9. Of 24 differences over 0.3 eV between those cases, r²SCAN+rVV10 had the right sign in 24, and was off by 0.26 eV (35%) on average. Most of the references are for a rigid face, where ours relaxes. That of H₂ on Ru is on the way in from the gas, where ours is a later saddle. No precursor was checked.", "In 97 random steps of this kind, searched with one potential, a second search with twice the tries found a path more than 0.1 eV lower, or one with no barrier, in 16, where barriers averaged 0.9 eV. Three slower ones hadn't ended, and neither search can find a mechanism that wasn't among its routes.", "On our structures, mostly of non-metals, VASP's single points repeated 133 of r²SCAN+rVV10's barriers to 0.008 eV on average (1% of their mean size), and 159 reaction energies to 0.012 eV (1%). A finer k-mesh moved such values by under 0.01 eV on average (under 1%), and by 0.17 eV at most.", "Energies are electronic ones, extrapolated to no smearing, with no zero-point, thermal or entropy terms and no spin–orbit coupling. They hold for this slab and coverage, and the slab's size wasn't varied for this case."], "doubts": ["Some of these results are doubtful; see the notes after them."], "reacting_bonds": {"site_and_mechanism": "with the molecule's In brought to a W atom bonded to ten W, and its C to a W atom bonded to ten W", "bonds_to_break": ["In65–C70"], "pairs_that_the_search_drew_together": ["In65–W52", "C70–W53"]}, "outcome": "No barrier was found along this path. DFT followed it downhill to the reacted state. It starts 0.58 eV below the reactants apart, with the gas's nearest atom 3.8 Å from one of the surface's.", "values": [{"quantity": "barrier from the path's start to its end", "definition": "No saddle was found, in r²SCAN+rVV10. The other methods didn't test that.", "eV": {"r²SCAN+rVV10": 0.0}}, {"quantity": "reaction energy, with further reactions", "definition": "The energy of the path's end less that of the reactants apart. It's negative where the step releases energy. The product is the minimum in which this path ends, and may not be the lowest. It isn't that of the equation as written, since other bonds have changed too (in the path's end, W49–C66, W50–C66, W53–In65, W56–In65 and W61–C66 formed, and In65–C66 parted).", "eV": {"r²SCAN+rVV10": -4.18, "rev-vdW-DF2": -3.65, "RPBE": -2.2}, "agreement": "The slab's 2 methods with dispersion agree on the sign, and span 0.53 eV, or 13% of r²SCAN+rVV10's value. RPBE, without dispersion, has the same sign as r²SCAN+rVV10.", "zero_point_term_to_add_eV": {"r²SCAN+rVV10": -0.02}}, {"quantity": "reaction energy to the lowest product found", "definition": "The same equation's energy, to the lowest product of a separate search over sites and conformers, which a learned potential proposed and DFT relaxed. No path to that product was calculated. This case's series take this value. Its route or site, before it relaxed: with the molecule's In brought to a W atom bonded to ten W, and its C to a W atom bonded to ten W. In it In65 is bonded to C74, C70, W52, W63, W51 and W64; C66 is bonded to H67, H68, H69, W64, W60 and W61.", "eV": {"r²SCAN+rVV10": -3.31, "rev-vdW-DF2": -2.84, "RPBE": -1.6}, "agreement": "The slab's 2 methods with dispersion agree on the sign, and span 0.47 eV, or 14% of r²SCAN+rVV10's value. RPBE, without dispersion, has the same sign as r²SCAN+rVV10."}], "states": {"about": "All of these are r²SCAN+rVV10's, unless a key names another method. An atom's number is its place in the cell, and a bonded neighbour is any atom within about 1.3 times the sum of the covalent radii, which at a saddle can be a mere contact. Energies count from the surface before the step, with any arriving gas far away. Where a molecule has no bound empty level, its LUMO is a state of its box. A d band's centre is taken from 10 eV below the Fermi level to 5 eV above. The dipole is the whole cell's, and is positive where its positive end is on top.", "in_order": [{"state": "the surface before the step", "is": "a minimum", "bonded_neighbours_Å": {"W52": "10 W at 2.68 to 3.16", "W53": "10 W at 2.68 to 3.16"}, "bader_charges_e": {"W52": -0.06, "W53": -0.06}, "work_function_eV": 4.99, "d_band_centres_from_the_fermi_level_eV": {"W52": -0.2, "W53": -0.2}, "dipole_e_Å": 0.06}, {"state": "the arriving gas", "is": "a molecule of InC₃H₉", "lengths_Å": {"In65–C70": 2.17}, "bonded_neighbours_Å": {"In65": "C66 2.17, C70 2.17, C74 2.17", "C70": "H71 1.09, H72 1.09, H73 1.09, In65 2.17"}, "bader_charges_e": {"In65": 1.23, "C70": -0.38}, "homo_lumo_gap_eV": {"r²SCAN+rVV10": 4.75}}, {"state": "the path's start", "is": "no minimum, but the point from which DFT's free relaxation began, as the potential's search placed it", "energy_eV": -0.58, "lengths_Å": {"In65–C70": 2.18, "In65–W52": 4.14, "C70–W53": 4.16}}, {"state": "the path's end", "is": "a minimum", "energy_eV": -4.18, "lengths_Å": {"In65–C70": 3.19, "In65–W52": 2.79, "C70–W53": 2.32}, "bonded_neighbours_Å": {"W52": "10 W at 2.66 to 3.29, In65 2.79", "W53": "C70 2.32, 10 W at 2.67 to 3.29, In65 3.00", "In65": "C74 2.15, W52 2.79, W56 2.83, W53 3.00", "C70": "H73 1.09, H72 1.09, H71 1.15, W53 2.32, W54 2.39"}, "bader_charges_e": {"W52": -0.13, "W53": 0.22, "In65": 0.46, "C70": -0.49, "sum over the atoms from the gas": -0.97}, "work_function_eV": 4.19, "dipole_e_Å": 0.55, "other_bonds_since_the_reactants": "W49–C66, W50–C66, W53–In65, W54–C70, W54–H71, W56–In65 and W61–C66 formed, and In65–C66 parted"}]}, "structures": {"about": "Positions in Å of the reacting groups and the atoms that hold them, with the vacuum along +z. The slab is periodic in its plane, so two bonded atoms may be printed a cell apart. The minima and saddles are r²SCAN+rVV10's.", "the path's start": "W49 3.65 5.16 12.66; W50 2.74 7.74 12.65; W52 4.56 2.58 12.65; W53 6.39 5.16 12.66; W54 5.48 7.74 12.65; W56 7.30 2.58 12.65; W61 0.91 5.16 12.65; In65 5.17 3.53 16.64; C66 3.20 4.46 16.85; H67 3.02 4.52 17.93; H68 2.41 3.85 16.41; H69 3.16 5.46 16.44; C70 6.96 4.77 16.76; H71 6.81 5.77 16.38; H72 7.81 4.31 16.26; H73 7.20 4.84 17.83; C74 5.38 1.41 17.10; H75 5.71 1.36 18.14; H76 4.44 0.87 17.02; H77 6.13 0.92 16.48", "the path's end": "W49 3.64 5.11 12.65; W50 2.72 7.72 12.68; W52 4.52 2.55 12.62; W53 6.40 5.24 12.75; W54 5.47 7.74 12.70; W56 7.32 2.60 12.68; W61 0.91 5.18 12.67; In65 5.82 3.30 14.98; C66 2.41 6.02 14.36; H67 3.15 5.45 14.96; H68 1.42 5.64 14.75; H69 2.46 7.07 14.75; C70 5.96 6.48 14.67; H71 5.78 7.61 14.72; H72 6.89 6.41 15.23; H73 5.14 6.11 15.30; C74 5.57 3.60 17.09; H75 5.57 4.66 17.32; H76 4.63 3.15 17.42; H77 6.40 3.12 17.62"}, "notes_on_the_results": {"doubts": ["By the path's end, W49–C66, W50–C66, W53–In65, W56–In65 and W61–C66 formed, and In65–C66 parted too. The equation doesn't show that, and the energies include it."]}, "run_times": ["search for the step's paths with the learned potential PET-MAD and D3(BJ) (77 atoms): 1,525 s on 16 vCPUs (Intel Xeon).", "first guesses at the step's saddles with the learned potential PET-MAD and D3(BJ) (77 atoms): 334 s on 16 vCPUs (AMD EPYC).", "searches for saddles and their ends with a learned potential, and not DFT, 2 runs (77 atoms): 32 to 70 s each on one shared H100.", "relaxations with a learned potential, and not DFT, 2 runs (77 atoms): 23 to 45 s each on one shared H100.", "checks of the proposed structures with the learned potential PET-MAD and D3(BJ), 2 runs (77 atoms): 15 to 60 s each on 8 vCPUs (AMD EPYC).", "r²SCAN+rVV10 relaxation in our DFT code, with the learned potential PET-MAD choosing the steps, 5 runs (64 to 77 atoms): 88 to 1,030 s each on 16 vCPUs (AMD EPYC, Intel Xeon).", "r²SCAN+rVV10 single point in our DFT code, with a search for lower electronic states, 7 runs (64 to 77 atoms): 454 to 1,811 s each on 16 vCPUs (AMD EPYC, Intel Xeon).", "r²SCAN+rVV10 relaxation of a molecule in our DFT code, with the learned potential PET-MAD choosing the steps (13 atoms): 16 s on 8 vCPUs (AMD EPYC).", "r²SCAN+rVV10 single point of a molecule in our DFT code, with a search for lower electronic states (13 atoms): 22 s on 8 vCPUs (AMD EPYC).", "r²SCAN+rVV10 search for saddles and their ends in our DFT code, with the learned potential PET-MAD choosing the steps (77 atoms): 1,054 s on 16 vCPUs (AMD EPYC).", "search for the lowest product with the learned potential PET-MAD and D3(BJ) (77 atoms): 274 s on 16 vCPUs (AMD EPYC).", "rev-vdW-DF2 single point in our DFT code, with a search for lower electronic states, 3 runs (64 to 77 atoms): 346 to 382 s each on 16 vCPUs (AMD EPYC).", "RPBE single point in our DFT code, with a search for lower electronic states, 3 runs (64 to 77 atoms): 298 to 432 s each on 16 vCPUs (AMD EPYC).", "rev-vdW-DF2 single point of a molecule in our DFT code, with a search for lower electronic states (13 atoms): 30 s on 8 vCPUs (AMD EPYC).", "RPBE single point of a molecule in our DFT code, with a search for lower electronic states (13 atoms): 18 s on 8 vCPUs (AMD EPYC).", "r²SCAN+rVV10 force constants by finite differences in our DFT code, 2 runs (64 to 77 atoms): 504 to 3,265 s each on 16 vCPUs (AMD EPYC).", "r²SCAN+rVV10 force constants by finite differences in our DFT code (13 atoms): 418 s on 8 vCPUs (AMD EPYC)."]}